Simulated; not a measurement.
{"formula": "RhPt5B3", "space_group": "C2/m", "property": "relaxed structure and formation energy", "method": {"name": "r²SCAN", "program": "our DFT code", "known_error": "On alloys and other crystals with few anions or none in our tests, it missed measured formation enthalpies by 0.05 eV per atom and volumes by 1.5% on average. Its competing phases and elements may have used any of our builds. Put on one zero, their energies agreed within 0.13 meV per atom in nine of ten, but about one magnetic run in fifty ended in another state."}, "notes": ["A learned potential took the relaxation's first steps, and DFT finished it. No distortion of lower symmetry was looked for, except any that an order of spins or orbitals brings, so the crystal may be unstable against one.", "The values with spin–orbit coupling rest on a further run, with no atom moved. All the others leave it out. In our tests on six compounds, our DFT code and VASP differed by 0.01 eV per atom on average in the coupling's effect on the formation energy.", "The hull is built from a list of measured and predicted phases of these elements, in the same method. Most of those were relaxed by a learned potential and then loosely by DFT, which in a few left the potential's cell as it was.", "In our tests the cohesive energies of 22 transition metals missed by 0.4 eV per atom on average, and a compound carries its elements' errors in proportion.", "The states at the Fermi level are averaged over about 0.1 eV.", "A label such as Pt1 counts that element's sites, in the structure's order.", "The formation energy is relative to fcc Rh, fcc Pt and α-rhombohedral B.", "Our list of phases has no other structure of this formula, so none was compared."], "structure": {"cell": {"a": 9.516, "b": 7.037, "c": 7.702, "beta": 113.47}, "sites": [["Rh", "4i", 0.0991, 0, 0.2976], ["Pt", "4g", 0, 0.2997, 0], ["Pt", "4i", 0.2329, 0, 0.0331], ["Pt", "4i", 0.4365, 0, 0.635], ["Pt", "8j", 0.1676, 0.1998, 0.6655], ["B", "2a", 0, 0, 0], ["B", "2c", 0, 0, 0.5], ["B", "4i", 0.3274, 0, 0.3353], ["B", "4i", 0.3334, 0, 0.8321]], "relaxed_in": "r²SCAN", "before_relaxation": {"source": "a calculated one from the Alexandria database", "space_group": "C2/m", "cell": {"a": 9.591, "b": 7.097, "c": 7.76, "beta": 113.62}, "sites": [["Rh", "4i", 0.0993, 0, 0.2987], ["Pt", "4g", 0, 0.2994, 0], ["Pt", "4i", 0.2326, 0, 0.0325], ["Pt", "4i", 0.4363, 0, 0.6353], ["Pt", "8j", 0.1676, 0.2002, 0.6656], ["B", "2a", 0, 0, 0], ["B", "2c", 0, 0, 0.5], ["B", "4i", 0.3281, 0, 0.3347], ["B", "4i", 0.3334, 0, 0.8322]]}}, "values": {"formation_energy_eV_per_atom": -0.249, "energy_above_hull_meV_per_atom": 67, "cohesive_energy_eV_per_atom": 6.07, "band_gap_eV": 0.0, "states_at_fermi_level_per_eV_per_atom": 0.23, "unenhanced_sommerfeld_coefficient_mJ_per_K2_per_mol_of_atoms": 0.54, "density_g_per_cm3": 15.59, "volume_Å3_per_atom": 13.14, "magnetic_order": "none", "formation_energy_with_spin_orbit_eV_per_atom": -0.211, "band_gap_with_spin_orbit_eV": 0.0, "states_at_fermi_level_with_spin_orbit_per_eV_per_atom": 0.24, "dimensions_of_bonding": 3, "is_polar": false, "nearest_neighbours_Å": {"Rh–B": 2.07, "Pt–B": 2.11}, "neighbours": {"Rh": "3 B (1 at 2.07, 1 at 2.10 and 1 at 2.12 Å) and 9 Pt at 2.80 to 3.01 Å", "Pt1": "3 B (1 at 2.11 and 2 at 2.13 Å), 7 Pt (1 at 2.82, 2 at 2.98 and 4 at 3.00 Å) and 2 Rh at 2.98 Å", "Pt2": "3 B (1 at 2.12 and 2 at 2.13 Å), 1 Rh at 2.80 Å and 8 Pt at 3.00 Å", "Pt3": "3 B (1 at 2.11, 1 at 2.12 and 1 at 2.17 Å) and 9 Pt at 2.79 to 3.01 Å", "Pt4": "3 B (1 at 2.11, 1 at 2.12 and 1 at 2.13 Å), 6 Pt at 2.81 to 3.01 Å and 3 Rh (2 at 2.99 and 1 at 3.01 Å)", "B1 and B2": "2 Rh at 2.10 to 2.12 Å and 4 Pt at 2.11 to 2.13 Å [BRh₂Pt₄ octahedron, angles 83 to 97°]", "B3": "1 Rh at 2.07 Å and 5 Pt at 2.11 to 2.17 Å [BRhPt₅ octahedron, angles 81 to 101°]", "B4": "6 Pt (1 at 2.11, 3 at 2.12 and 2 at 2.13 Å) [BPt₆ octahedron, angles 83 to 97°]"}, "lowest_mixture_of_other_formulas": [{"formula": "Pt2B", "space_group": "Pnnm", "share_of_atoms": 0.556, "formation_energy_eV_per_atom": -0.285, "structure_is_by_analogy": true}, {"formula": "Rh3Pt5B4", "space_group": "Pm", "share_of_atoms": 0.444, "formation_energy_eV_per_atom": -0.354, "structure_is_from": "our own calculations"}], "energy_above_that_mixture_meV_per_atom": 67}, "notes_on_the_results": {"notes": ["No lower state came from starting with parallel or opposed spins.", "Its electrons could fill whole bands, but these overlap the next by at least 1.27 eV."]}, "run_times": {"relaxation_and_ground_state": ["The learned potential PET-MAD, first guess at the structure, which DFT may not use (18 atoms): 11 s on 4 vCPUs (AMD EPYC).", "Our DFT code, r²SCAN single point (18 atoms, 45 k-points, spin-polarised): 33 s on 4 vCPUs (Intel Xeon).", "Our DFT code, r²SCAN single point, 12 runs: from 8 s (18 atoms, 144 k-points, spin-polarised, light settings) to 61 s (36 atoms, 72 k-points, spin-polarised, light settings) on 16 vCPUs, summing to 5.5 min.", "Our DFT code, r²SCAN relaxation, 2 runs (18 atoms): 30 s (192 k-points, 5 steps) and 35 s (378 k-points, 4 steps) on 16 vCPUs (Intel Xeon).", "Our DFT code, r²SCAN single point with band energies (18 atoms, 196 k-points, bands at 298 k-points): 52 s on 16 vCPUs (Intel Xeon).", "Our DFT code, r²SCAN single point with density of states (18 atoms, 72 k-points, 576-point k-mesh for the density of states): 35 s on 16 vCPUs (Intel Xeon).", "Our DFT code, r²SCAN+SOC single point with density of states (18 atoms, 72 k-points, 576-point k-mesh for the density of states): 1.8 min on 16 vCPUs (Intel Xeon).", "Together these used 2.7 vCPU-hours."]}}